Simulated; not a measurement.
{"formula": "K2IF7", "space_group": "C2/c", "property": "effective masses", "method": {"name": "r²SCAN without spin–orbit coupling or phonons, as the bare bands' conductivity masses, averaged over each edge's carriers at 300 K", "program": "The DFT code and BoltzTraP2 26.3.1"}, "notes": ["A carrier's mass is the harmonic mean over directions.", "The distance to the next band is the least at one k-point, among the states within 0.1 eV of the edge.", "Spin–orbit coupling on its heavy atoms can change the masses markedly.", "Coordinates of k are in the reciprocal axes of the conventional cell.", "The remaining notes are on the crystal's structure and ground state.", "The gap of a halide in r²SCAN is typically 25 to 35% too narrow, by our tests.", "With spin–orbit coupling a gap in r²SCAN is usually too narrow, so it needn't be nearer the real one than the gap without."], "caution": "Some of these results are doubtful; see the notes after them.", "values": {"electron_mass_mₑ": 6.3, "electron_masses_by_direction_mₑ": {"at 10° from c": 3.3, "at 10° from the normal to the bc plane": 9.0, "along b": 17}, "electron_density_of_states_mass_mₑ": 6.1, "effective_density_of_conduction_states_at_300_K_per_cm3": 3.8e+20, "conduction_bottom_at": "zone-boundary point k = (1, 0, 0)", "distance_to_the_next_conduction_band_eV": 0.13, "hole_mass_mₑ": 13, "hole_masses_by_direction_mₑ": {"at 3° from the normal to the bc plane": 6.3, "along b": 18, "at 3° from c": 42}, "hole_density_of_states_mass_mₑ": 17, "effective_density_of_valence_states_at_300_K_per_cm3": 1.7e+21, "valence_top_at": "Γ", "distance_to_the_next_valence_band_eV": 0.0}, "structure": {"cell": {"a": 13.771, "b": 6.726, "c": 8.945, "beta": 128.82}, "sites": [["K", "8f", 0.1816, 0.0455, 0.2715], ["I", "4e", 0, 0.5728, 0.25], ["F", "4e", 0, 0.8726, 0.25], ["F", "8f", 0.0813, 0.3532, 0.025], ["F", "8f", 0.1151, 0.3209, 0.4054], ["F", "8f", 0.1636, 0.3551, 0.8081]], "relaxed_in": "r²SCAN", "starting_structure": "a calculated one from the Alexandria database"}, "ground_state": {"method": "r²SCAN", "program": "dft", "energy_above_hull_meV_per_atom": 0, "magnetic_order": "none"}, "notes_on_the_results": {"notes": ["The remaining notes are on the crystal's structure and ground state.", "The crystal's relaxation moved far from the starting structure."], "on_the_method": {"known_error": "We have no test on bands as narrow as its electrons' and holes', whose masses depend strongly on the functional, and whose real carriers often hop as small polarons."}}, "run_times": {"this_property": ["r²SCAN single point with band energies, 5 runs (20 atoms, 36 k-points): from 9 s (bands at 55 k-points) to 24 s (bands at 320 k-points) on 16 vCPUs, summing to 85 s.", "BoltzTraP2, band interpolation and Boltzmann transport (20 atoms, 4 bands, 503 irreducible k-points): 7 s on 4 vCPUs (AMD EPYC).", "Together these used 23 vCPU-minutes."]}}